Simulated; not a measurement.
{"formula": "BaF2", "space_group": "Fm-3m", "property": "relaxed structure and ground state", "method": {"name": "r²SCAN+rVV10", "program": "dft", "in_general": "The crystal is relaxed with density functional theory in a plane-wave PAW code, using r²SCAN+rVV10, with spin. That is r²SCAN, a meta-GGA functional, with the nonlocal rVV10 term for dispersion forces. DFT starts from a learned potential's guess (PET-MAD or PET-OMat) where that lies near the starting structure, and from the starting structure too where the guess goes far. A few collinear magnetic orders are tried wherever a moment survives, and the relaxation keeps the starting symmetry unless such an order lowers it. All this is at 0 K, for perfectly ordered crystals, without zero-point energy, spin–orbit coupling or a Hubbard U."}, "structure": {"cell": {"a": 6.163}, "sites": [["Ba", "4a", 0, 0, 0], ["F", "8c", 0.25, 0.25, 0.25]], "relaxed_in": "r²SCAN+rVV10", "starting_structure": "a measured one from the Crystallography Open Database", "before_relaxation": {"space_group": "Fm-3m", "cell": {"a": 6.2}, "sites": [["Ba", "4a", 0, 0, 0], ["F", "8c", 0.25, 0.25, 0.25]]}}, "values": {"volume_Å3_per_atom": 19.5, "density_g_per_cm3": 4.98, "formation_energy_eV_per_atom": -4.222, "cohesive_energy_eV_per_atom": 5.56, "band_gap_eV": 7.3, "least_direct_gap_eV": 7.41, "magnetic_order": "none"}, "measured": ["Measured at an unlisted temperature: a = 6.200 Å (Wyckoff, Crystal Structures, volume 1, 1963; COD 9009004). The relaxed volume is 1.8% smaller."], "notes_on_the_results": {"notes": ["Relaxed BaF₂: space group Fm-3m, 3 atoms in the primitive cell, 19.50 Å³ per atom, 4.98 g/cm³", "Neighbours: Ba has 8 F at 2.67 Å [BaF₈ cube]. F has 4 Ba at 2.67 Å.", "Formation energy: −4.222 eV per atom, from bcc Ba (space group Im-3m) and F₂ molecules.", "Magnetism: no moments survive from a start with parallel spins.", "Band gap (r²SCAN+rVV10): 7.30 eV, indirect, from a point near k = (0.46, 0.46, 0) to Γ. The least direct gap is 7.41 eV, at Γ. Here k is in the reciprocal axes of the conventional cell."]}, "run_times": {"this_calculation": ["r²SCAN+rVV10 single point, 2 runs (3 atoms): 2 s (9×9×9 k-mesh) and 16 s (6×6×6 k-mesh, spin-polarised) on 4 vCPUs (Intel Xeon).", "r²SCAN+rVV10 relaxation (3 atoms, 6×6×6 k-mesh, 5 steps): 9 s on 4 vCPUs (AMD EPYC).", "r²SCAN+rVV10 single point with band energies, 2 runs (3 atoms, 6×6×6 k-mesh): 2 s (bands at 46 k-points) and 5 s (bands at 11 k-points) on 4 vCPUs.", "Together these used 2.3 vCPU-minutes."]}}